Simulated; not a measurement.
{"formula": "FrNiPdF5", "space_group": "Imma", "property": "band gap", "method": {"name": "HSE06, without phonons or spin–orbit coupling, but for the values that name the coupling", "program": "dft", "known_error": "In our tests on 44 magnetic insulators of 3d metals, HSE06 missed the measured gap, mostly an edge of absorption, by 0.7 eV on average, and was usually too wide."}, "notes": ["Excitations within a partly filled d shell can absorb light far below this gap.", "That is with the moments along c, and is only an estimate, since a magnet's band edges may be other states in the two methods.", "Coordinates of k are in the reciprocal axes of the conventional cell.", "The remaining notes are on the crystal's structure and ground state.", "Nearly all the compounds of Fr from which the hull is built are copies of like elements' compounds, so a missing competing phase is likelier than usual.", "r²SCAN+U can choose the wrong magnetic order, or give one to a crystal that really has none."], "values": {"band_gap_eV": 3.14, "gap_type": "indirect, but nearly direct", "valence_top_at": "Γ", "conduction_bottom_at": "zone-boundary point k = (0, 0, 1)", "least_direct_gap_eV": 3.16, "least_direct_gap_at": "Γ", "band_gap_with_spin_orbit_eV": 3.12, "sizes_of_the_largest_moments_within_atomic_spheres_μB": {"Ni": 1.76}}, "structure": {"cell": {"a": 6.677, "b": 7.549, "c": 10.549}, "sites": [["Fr", "4e", 0, 0.25, 0.6212], ["Ni", "4a", 0, 0, 0], ["Pd", "4c", 0.25, 0.25, 0.25], ["F", "4e", 0, 0.25, 0.9318], ["F", "16j", 0.221, 0.0635, 0.1205]], "relaxed_in": "r²SCAN+U (U = 2.4 eV on Ni)", "starting_structure": "a guess, made by putting other elements into another crystal's structure, with its cell estimated from like compounds, by learned potentials and a fit to DFT's volumes"}, "ground_state": {"method": "r²SCAN+U", "program": "dft", "energy_above_hull_meV_per_atom": 0, "band_gap_eV": 1.31, "band_gap_with_spin_orbit_eV": 1.29, "magnetic_order": "antiferromagnetic"}, "notes_on_the_results": {"notes": ["The gap with spin–orbit coupling is HSE06's, less the 0.02 eV that the coupling takes from the gap in r²SCAN+U on this structure."]}, "run_times": {"this_property": ["HSE06 single point with band energies (16 atoms, 3×3×3 k-mesh, bands at 4 k-points, spin-polarised): 37 s on 32 vCPUs (Intel Xeon)."]}}